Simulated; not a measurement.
{"formula": "MoSe2", "space_group": "P6_3/mmc", "property": "point defect", "of": {"defect": "W on Mo's site"}, "method": {"name": "r²SCAN+rVV10 supercell at one k-point, searched from several starting structures in PBEsol, corrected for its size, and set against HSE06's band edges", "program": "VASP 6.6.1, with our DFT code for the band edges and the permittivity, and pydefect 0.10.1 for the correction", "known_error": "This sort of defect wasn't checked systematically, but donors' levels deeper than 0.1 eV were 0.4 eV from measured ones on average, and anion vacancies' 0.6 eV; formation energies were 0.5 eV off for Schottky and Frenkel pairs, nearly all in halides, and a like calculation of neutral oxygen vacancies was 0.8 eV off."}, "notes": ["Charges from +2 to 0 were calculated, in a supercell of 54 atoms whose images lie 9.9 Å apart. There, at one mean-value k-point, away from Γ, VASP relaxed eight defect structures with PBEsol, and then, with r²SCAN+rVV10, the best at each charge that the defect held. A relaxation stops, often at its first step in the second functional, once it is predicted to gain under 4 meV more in the first or 8 meV in the second, and that gain is counted. One that runs out of steps may have up to 50 meV left. The size correction (after Kumagai and Oba) uses a static permittivity of 6.5 to 16.3 by axis.", "Only the nearest neighbours are listed, so longer bonds may be left out.", "The remaining notes are on the crystal's structure and ground state.", "A real form can lie above another if it is made at high pressure or temperature. DFT can also misrank two forms, as r²SCAN puts rutile above anatase, and hcp Co above bcc."], "caution": "Some of these results are doubtful; see the notes after them.", "values": {"host_band_gap_eV": 1.48, "stable_charges": [0], "further_charges_may_be_stable": true, "transition_levels": [], "formation_energy_with_fermi_level_at_valence_band_top_eV": {"0": 0.05}, "formation_energy_with_fermi_level_in_mid_gap_eV": 0.05, "growth_for_these_energies": {"favours_the_defect": "most", "chemical_potentials_from_elements_at_0_K_eV": {"W": -1.86, "Mo": -2.24}, "in_equilibrium_with": ["solid WMoSe₄ from the Materials Project"]}}, "structure": {"cell": {"a": 3.309, "c": 13.224}, "sites": [["Mo", "2b", 0, 0, 0.25], ["Se", "4f", "1/3", "2/3", 0.1248]], "relaxed_in": "r²SCAN+rVV10", "starting_structure": "a calculated one from the Materials Project"}, "ground_state": {"method": "r²SCAN+rVV10", "program": "our DFT code", "energy_above_hull_meV_per_atom": 6, "magnetic_order": "none"}, "notes_on_the_results": {"notes": ["The perfect crystal gains by a distortion that a defect or a carrier set off in another calculation, so it is probably unstable at 0 K, and these numbers are for the undistorted form.", "Aligned by the mean electrostatic potential, HSE06's valence-band top lies 0.22 eV below r²SCAN+rVV10's, and its conduction-band bottom 0.20 eV above r²SCAN+rVV10's, whose gap is 1.05 eV with the supercell's settings. Unless it is said below, a deep level stays put while those edges move, so its depth changes by that edge's shift.", "The defect is neutral at every Fermi level, with no level in the gap.", "At a charge of 0, it has 6 Se at 2.53 Å, where Mo had 6 Se at 2.53 Å.", "Where W has a partly filled d or f shell, its levels are less sure, since r²SCAN misplaces such a shell. No run was made at a negative charge, since the search stops where PBEsol shows no level of the defect's own for more electrons, so such a state isn't ruled out.", "The remaining notes are on the crystal's structure and ground state.", "The crystal lies 6 meV per atom above another structure of this formula, one from the Materials Project in space group R3m.", "At its size, the gap in r²SCAN+rVV10 is typically 20 to 40% too narrow, by our tests, and can be under half the real one."]}, "run_times": {"this_property": ["Our DFT code, r²SCAN single point, 2 runs (6 atoms): 4 s (98 k-points) and 5 s (363 k-points) on 4 vCPUs (Intel Xeon).", "Our DFT code, r²SCAN single point with band energies, 4 runs (6 atoms): from 3 s (98 k-points, bands at 22 k-points) to 7 s (98 k-points, bands at 70 k-points) on 4 vCPUs, summing to 19 s.", "Our DFT code, HSE06 single point with band energies (6 atoms, 128 k-points, bands at 3 k-points): 32 s on 16 vCPUs (AMD EPYC).", "Our DFT code, r²SCAN DFPT Γ-point phonons, permittivity and Born charges with their ground state (6 atoms, 128 k-points, 128-point k-mesh for the density and further k-points of its own for the field's response): 53 s on 4 vCPUs (AMD EPYC).", "pydefect, finite-size charge corrections, 3 runs: 2 s each on 4 vCPUs (AMD EPYC), summing to 6 s.", "Its runs, timed or not, include those on the perfect crystal, and any on an element, but not those behind its hull of competing phases."]}}